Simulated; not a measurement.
{"formula": "Zr4Co2Zn5", "space_group": "P2/m", "property": "magnetic moments under pressure", "method": {"name": "r²SCAN, from cells of slightly less and more volume with the shape and atoms relaxed, at 0 K", "program": "dft", "known_error": "In our tests of r²SCAN on three strongly magnetic metals, the net moment's fall with pressure was within 12% of the measured one in two of them, but three times too small in YFe₂, and in 29 crystals whose d ln m/d ln V was 1 or more, another meta-GGA found no magnetic order in half, and typically differed by a factor of two in the rest."}, "notes": ["The remaining notes are on the crystal's structure and ground state.", "r²SCAN puts the magnetic metals Cr, Fe and Co too low in energy beside many of their compounds, so one that has been made can seem unstable, most of all where that element is among its competing phases.", "r²SCAN can give a metal moments that are too large, or that the real one lacks, and can choose the wrong order."], "values": {"log_moment_slope_with_log_volume": 2.47, "hydrostatic_bulk_modulus_GPa": 104}, "structure": {"cell": {"a": 6.785, "b": 3.163, "c": 8.755, "beta": 93.14}, "sites": [["Zr", "2m", 0.2606, 0, 0.5498], ["Zr", "2m", 0.3451, 0, 0.1381], ["Co", "2n", 0.4364, 0.5, 0.3588], ["Zn", "1b", 0, 0.5, 0], ["Zn", "2n", 0.058, 0.5, 0.3016], ["Zn", "2n", 0.2963, 0.5, 0.8408]], "relaxed_in": "r²SCAN", "starting_structure": "a guess, made by putting other elements into a structure that a learned potential had relaxed, and scaling its cell"}, "ground_state": {"method": "r²SCAN", "program": "dft", "energy_above_hull_meV_per_atom": 100, "magnetic_order": "antiferromagnetic"}, "notes_on_the_results": {"notes": ["With 2% less and more volume (steps of 0.02 in ln V), and the shape and atoms relaxed, in the same magnetic order, the pressure changes by +2.16 and −1.99 GPa, which is a bulk modulus of 104 GPa. Each 1% of volume changes a by 0.28%, b by 0.52% and c by 0.20%, and the angles too.", "The integral of the spin density's size, which is 0.22 μB per atom, changes by −5.01% when squeezed and by +4.86% when stretched, so d ln m/d ln V is 2.47."]}, "run_times": {"this_property": ["r²SCAN relaxation in a fixed cell, 9 runs (22 atoms, 240 k-points, spin-polarised): from 51 s (2 steps) to 2.8 min (3 steps) on 16 vCPUs, summing to 13 min."]}}